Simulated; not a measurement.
{"formula": "Hf3ZrZn4", "space_group": "P4/mmm", "property": "Bader charges", "method": {"name": "r²SCAN, with Bader's analysis of the density", "program": "our DFT code", "known_error": "In our tests on over 100 crystals, our DFT code's and VASP's mean charges of an element differed by 0.01 e in the median, and by about 0.3 e at most, in perchlorates, where our DFT code's match a calculation with all the electrons."}, "notes": ["A Bader charge is not an oxidation state: in a salt it's usually smaller, and in an alloy it also counts how the atoms share the space.", "Our own script averages the atoms' charges, and gives any maximum of the density on a bond between two like atoms of a non-metal or metalloid to those atoms.", "Electrons between the atoms, as in an electride, count as an atom's unless the density has a maximum there.", "The values leave out spin–orbit coupling."], "values": {"mean_charges_e": {"Hf": 1.07, "Zr": 1.08, "Zn": -1.07}, "mean_basin_volumes_Å3": {"Hf": 16.7, "Zr": 16.8, "Zn": 18.9}}, "structure": {"cell": {"a": 3.287, "c": 13.178}, "sites": [["Hf", "1a", 0, 0, 0], ["Hf", "2g", 0, 0, 0.2482], ["Zr", "1b", 0, 0, 0.5], ["Zn", "2h", 0.5, 0.5, 0.1242], ["Zn", "2h", 0.5, 0.5, 0.3706]], "relaxed_in": "r²SCAN", "starting_structure": "a calculated one from the Alexandria database"}, "ground_state": {"method": "r²SCAN", "program": "our DFT code", "energy_above_hull_meV_per_atom": 20, "magnetic_order": "none"}, "run_times": {"this_property": ["Our DFT code, r²SCAN single point with Bader charges (8 atoms, 676 k-points): 31 s on 4 vCPUs (AMD EPYC)."]}}